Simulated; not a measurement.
{"formula": "AgScNpSe4", "space_group": "Imma", "property": "Mössbauer parameters", "of": {"nucleus": "237Np"}, "method": {"name": "r²SCAN+rVV10", "program": "dft", "known_error": "In our tests its isomer shifts missed 6 measured ones by 6 mm/s on average, of a range of 92."}, "notes": ["The parameters are for atoms at rest. They are calculated with harder PAW data than usual. Velocities are for the γ ray of 59.54 keV. The coupling is eQVzz, for the ground level's tabulated quadrupole moment Q of +3886 mb (Stone, IAEA, INDC(NDS)-0833, 2021).", "The isomer shift is against NpAl₂, from the density at the nucleus by a straight line that is fitted to the measured shifts of 6 sites. So few sites, of which only one is in a metal, make the known error itself unsure. The one of Np(VI) was missed by 16 mm/s when it was left out of the fit. We haven't compared this nucleus's calculated couplings with measured ones.", "Spin–orbit coupling is left out, which can move the gradients at and beside Np. In our tests it moved some heavy elements' by next to nothing, and Bi's in Bi₂Se₃ by over half.", "The gradients are those of the magnetic state, whose order, uneven filling of the orbitals or slight distortion can give a site a gradient or an asymmetry that the structure's symmetry forbids.", "The remaining notes are on the crystal's structure and ground state.", "A partly filled 5f shell has several states in r²SCAN, and a calculation can end in one that is up to 0.1 eV per atom above the lowest, with another gap and another ranking of the magnetic orders.", "The ground state's moments on neptunium are the spins alone, without the orbital moments that spin–orbit coupling brings. The real moments on neptunium, and their order, may be quite different, or they may vanish.", "r²SCAN puts the filled 5f levels of neptunium too high and the empty ones too low, so the real gap may be much wider than r²SCAN's.", "r²SCAN+rVV10 can choose the wrong magnetic order, or give one to a crystal that really has none."], "values": {"sites": {"Np": {"isomer_shift_mm_per_s": 0, "quadrupole_coupling_mm_per_s": null}}}, "structure": {"cell": {"a": 7.901, "b": 8.385, "c": 11.196}, "sites": [["Ag", "4e", 0, 0.25, 0.6461], ["Sc", "4c", 0.25, 0.25, 0.25], ["Np", "4a", 0, 0, 0], ["Se", "8h", 0, 0.0289, 0.2497], ["Se", "8i", 0.2412, 0.25, 0.0078]], "relaxed_in": "r²SCAN+rVV10", "starting_structure": "a calculated one from the Alexandria database"}, "ground_state": {"method": "r²SCAN+rVV10", "program": "dft", "energy_above_hull_meV_per_atom": 32, "magnetic_order": "antiferromagnetic"}, "notes_on_the_results": {"notes": ["At Np the calculation gives a quadrupole coupling eQVzz of −26.58 mm/s, from Vzz = −13.6 at 50° to its shortest bond (to Se) and η = 0.02, with Vzz in 10²¹ V/m².", "No quadrupole coupling is given as a value, since the f shell may be partly filled, and this calculation can't be relied on for which of its orbitals are filled.", "No hyperfine field is given, since at Np it usually comes mostly from the 5f electrons' orbital moment, which needs spin–orbit coupling."]}, "run_times": {"this_property": ["r²SCAN+rVV10 single point with electric field gradients (28 atoms, 64 k-points, spin-polarised, 800 eV cutoff): 26 min on 16 vCPUs (Intel Xeon)."]}}